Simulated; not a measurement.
{"formula": "Ra2Mn(OH)6", "space_group": "P2_1/c", "property": "band gap", "method": {"name": "HSE06, without phonons or spin–orbit coupling, but for the values that name the coupling", "program": "dft", "known_error": "In our tests on eight chalcogenides of divalent manganese, HSE06 missed the measured gap by 0.3 eV on average, and was about 1 eV too narrow in the one oxide."}, "notes": ["Excitations within a partly filled d shell can absorb light far below this gap.", "That is with the moments along c, and is only an estimate, since a magnet's band edges may be other states in the two methods.", "Coordinates of k are in the reciprocal axes of the conventional cell.", "The remaining notes are on the crystal's structure and ground state.", "Nearly all the compounds of Ra from which the hull is built are copies of like elements' compounds, so a missing competing phase is likelier than usual.", "r²SCAN+U can choose the wrong magnetic order, or give one to a crystal that really has none."], "structure": {"cell": {"a": 6.156, "b": 6.434, "c": 10.659, "beta": 124.73}, "sites": [["Ra", "4e", 0.2645, 0.0533, 0.7468], ["Mn", "2a", 0, 0, 0], ["O", "4e", 0.1766, 0.0136, 0.2459], ["O", "4e", 0.2227, 0.7264, 0.0309], ["O", "4e", 0.3463, 0.2178, 0.0407], ["H", "4e", 0.2817, 0.1672, 0.4697], ["H", "4e", 0.32, 0.7158, 0.9852], ["H", "4e", 0.328, 0.5723, 0.8152]], "relaxed_in": "r²SCAN+U (U = 1.7 eV on Mn)", "starting_structure": "a guess, made by putting other elements into another crystal's structure, with its cell estimated from like compounds, by learned potentials and a fit to DFT's volumes"}, "values": {"band_gap_eV": 3.61, "gap_type": "indirect, but nearly direct", "valence_top_at": "zone-boundary point k = (0, 0, 0.5)", "conduction_bottom_at": "Γ", "least_direct_gap_eV": 3.62, "least_direct_gap_at": "Γ", "band_gap_with_spin_orbit_eV": 3.62, "sizes_of_the_largest_moments_within_atomic_spheres_μB": {"Mn": 4.24}}, "ground_state": {"method": "r²SCAN+U", "program": "dft", "energy_above_hull_meV_per_atom": 0, "band_gap_eV": 2.72, "band_gap_with_spin_orbit_eV": 2.72, "magnetic_order": "antiferromagnetic"}, "notes_on_the_results": {"notes": ["The gap with spin–orbit coupling is HSE06's, plus the 0.01 eV that the coupling adds to the gap in r²SCAN+U on this structure."]}, "run_times": {"this_property": ["HSE06 single point with band energies (30 atoms, 18 k-points, bands at 6 k-points, spin-polarised): 22 s on 32 vCPUs (AMD EPYC)."]}}